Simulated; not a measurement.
{"formula": "Sc2SbSe", "space_group": "Pnma", "property": "surface energy and work function", "of": {"face": "(1 0 0)", "termination": "SbSe, with Sc at 0.48 Å beneath it as cut"}, "method": {"name": "r²SCAN on a slab", "program": "dft", "known_error": "In our r²SCAN tests, work functions were 0.2 eV too low on average and up to 0.7 (37 faces of 16 crystals), and five elements' mean surface energies within 21% of measurement; compounds' are untested."}, "notes": ["The surface stress is rough: in our test on one face of a metal, it went from 0.8 to 1.9 N/m with the mesh and the thickness.", "The cut breaks 11.0 Sc–Sb (2.97 to 3.00 Å), 7.3 Sc–Se (2.69 to 2.72 Å) and 3.7 Sc–Sc (3.43 Å) bonds per nm², for the two new faces together.", "The slab is bare and stoichiometric. A learned potential (PET-OMat) chose its cut and starting positions, from which r²SCAN relaxed it. A reconstruction may have been missed, and no other thickness was tried.", "The values leave out spin–orbit coupling."], "caution": "The crystal's structure or ground state is in some doubt; see the notes after the results.", "values": {"surface_energy_J_per_m2": 1.24, "work_function_eV": 4.18, "tensile_surface_stress_averaged_over_directions_N_per_m": 0.7, "outer_atoms_move_out_from_slab_middle_A": {"Sb": -0.01, "Se": 0.07}}, "structure": {"cell": {"a": 6.841, "b": 4.03, "c": 13.578}, "sites": [["Sc", "4c", 0.1589, 0.25, 0.2434], ["Sc", "4c", 0.2594, 0.25, 0.5012], ["Sb", "4c", 0.0929, 0.25, 0.8557], ["Se", "4c", 0.4167, 0.25, 0.101]], "relaxed_in": "r²SCAN", "starting_structure": "a guess, made by putting other elements into another crystal's structure, and relaxing or resizing it with learned potentials", "slab": {"atoms": 32, "thickness_A": 13.7, "surface_cell": {"a": 4.03, "b": 13.58, "gamma": 90.0}}}, "ground_state": {"method": "r²SCAN", "program": "dft", "energy_above_hull_meV_per_atom": 0, "magnetic_order": "none"}, "notes_on_the_results": {"notes": ["Another cut of this face gives 1.16 J/m².", "The remaining notes are on the crystal's structure and ground state.", "Learned potentials relaxed some other structures of this formula and put them higher, and DFT didn't calculate them, so one may still be lower."]}, "run_times": {"this_property": ["The learned potential PET-OMat, first guess at the structure, which DFT may not use (16 atoms): 5 s on 4 vCPUs (AMD EPYC).", "The learned potential PET-OMat, screening and relaxations of candidate slabs, 3 runs (at most 112 atoms): from 28 s (1 face) to 2.7 min (15 faces) on 16 vCPUs, summing to 4.2 min.", "r²SCAN relaxation in a fixed cell, 4 runs (cell with vacuum): from 34 s (16 atoms, 54 k-points, 5 steps) to 57 s (32 atoms, 27 k-points, 6 steps) on 16 vCPUs (Intel Xeon), summing to 2.9 min.", "r²SCAN single point, 7 runs: from 33 s (16 atoms, 560 k-points) to 74 s (32 atoms, 56 k-points, cell with vacuum) on 16 vCPUs (Intel Xeon), summing to 6.1 min.", "Together these used 3.5 vCPU-hours.", "These runs were for 4 cuts of its faces together."]}}